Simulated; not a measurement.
{"formula": "Nb3Fe8Al", "space_group": "R3m", "property": "plasma frequency and Fermi velocity", "method": {"name": "r²SCAN", "program": "The DFT code and BoltzTraP2 26.3.1", "known_error": "In our tests on 28 metals, its plasma frequencies missed the measured ones by 13% in the median and were mostly too high, most of all in the magnets Fe and FeSn, at 1.7 and 2.6 times the measured."}, "notes": ["BoltzTraP2 interpolated the bands from 144 irreducible k-points. The sums over the Fermi surface are at 300 K, without spin–orbit coupling. The plasma frequency is Drude's, unscreened. All electrons are taken to have one mean free path λ, which isn't calculated. Correlations that make electrons heavier are left out.", "These are the figures of the magnetic order that is given, and can change much with that order.", "The remaining notes are on the crystal's structure and ground state.", "r²SCAN puts the magnetic metals Cr, Fe and Co too low in energy beside many of their compounds, so one that has been made can seem unstable, most of all where that element is among its competing phases.", "r²SCAN can give a metal moments that are too large, or that the real one lacks, and can choose the wrong order."], "structure": {"cell": {"a": 4.831, "c": 23.722}, "sites": [["Nb", "3a", 0, 0, 0], ["Nb", "3a", 0, 0, 0.1268], ["Nb", "3a", 0, 0, 0.5043], ["Fe", "3a", 0, 0, 0.3144], ["Fe", "3a", 0, 0, 0.8145], ["Fe", "9b", 0.167, 0.833, 0.3972], ["Fe", "9b", 0.1671, 0.8329, 0.8984], ["Al", "3a", 0, 0, 0.6277]], "relaxed_in": "r²SCAN", "starting_structure": "a calculated one from the Alexandria database"}, "values": {"plasma_frequency_eV": 2.58, "rms_fermi_velocity_1e5_m_per_s": 2.18, "resistivity_times_mean_free_path_1e-16_ohm_m2": 17.6, "lowest_plasma_frequency_eV": 2.41, "highest_plasma_frequency_eV": 2.67, "resistivity_times_mean_free_path_along_best_axis_1e-16_ohm_m2": 16.1, "resistivity_times_mean_free_path_along_worst_axis_1e-16_ohm_m2": 21.5, "spin_polarisation_of_current_percent": -15}, "ground_state": {"method": "r²SCAN", "program": "dft", "energy_above_hull_meV_per_atom": 29, "magnetic_order": "ferrimagnetic"}, "notes_on_the_results": {"notes": ["The plasma frequency is 2.67 eV in the ab plane and 2.41 along c, with a root mean square of 2.58.", "The resistivity times λ is 16.1 × 10⁻¹⁶ Ω m² in the ab plane and 21.5 along c, with a harmonic mean of 17.6.", "The mean plasma frequency is 1.69 eV for the majority spin and 1.96 eV for the minority spin, which add in squares. In these sums the two spins have 0.46 and 0.26 states per eV and atom, with root-mean-square velocities of 1.78 and 2.76 × 10⁵ m/s. With one relaxation time, the current's spin polarisation is 15%, in favour of the minority spin."]}, "run_times": {"this_property": ["r²SCAN single point with band energies, 3 runs (12 atoms, 784 k-points, spin-polarised): from 38 s (bands at 144 k-points) to 62 s (bands at 320 k-points) on 16 vCPUs, summing to 2.5 min.", "BoltzTraP2, band interpolation and Boltzmann transport, 2 runs (12 atoms, 16 bands): 5 s (58 irreducible k-points) and 5 s (144 irreducible k-points) on 4 vCPUs (AMD EPYC).", "Together these used 40 vCPU-minutes."]}}